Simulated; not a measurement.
{"fragment": "Al(N(CH3)2)Br", "formula": "AlC2H6NBr", "face": "Al₃Ti(110)", "about": "Part of a network of reactions for the thermal atomic layer deposition of Al3Ti on itself. The slab was cut from the crystal at rev-vdW-DF2's lattice (a = 3.833, c = 8.610 Å), and is 8.1 Å thick, with its lowest 57% of atoms held and Al outermost. In rev-vdW-DF2 it had the lowest surface energy of 23 endings of 9 low-index faces that aren't polar, each in its smallest cell, at chemical potentials midway between those of the film's equilibria with its two neighbouring solids. In rev-vdW-DF2's tests of this slab with Cl, CO and an adatom, a finer k-mesh than the energies' moved an energy of adsorption by up to 0.03 eV (1.9%), a wider cell (where the site was the same) by 0.007 eV (0.5%), and more held layers by 0.07 eV (4.5%), where the percentages are of those energies' mean size.", "method": "Plane-wave PAW DFT. rev-vdW-DF2 made the structures and vibrations, from starts that learned potentials proposed, and r²SCAN+rVV10, optB88-vdW and RPBE are single points on those structures. optB88-vdW is close kin to rev-vdW-DF2, so their agreement shows little, and RPBE has no dispersion, so it binds large fragments too weakly. A star marks what is adsorbed. Each fragment is alone in its cell on a clean face, where a film that grows is crowded and rough. Energies are electronic, with no zero-point energy unless they say so. The slab is Al66Ti18, with its lowest 48 atoms held, in a cell of 1.40 nm² by 25 Å, with a dipole correction. Its k-mesh is 2×2 shifted for structures and 3×3 shifted for energies, which are extrapolated from a Gaussian smearing of 0.2 eV. Each energy had a search for lower electronic states. rev-vdW-DF2's also tested for a magnet, and the other methods have spin only where it found one. Free molecules and solids were relaxed in rev-vdW-DF2 too, in cells and meshes of their own, and each method has one cutoff for them and the slab. Atoms count as bonded within 1.22 times the sum of their covalent radii plus 0.1 Å, and hollows of different stacking aren't told apart. Wavenumbers are with the slab held still, so by the reduced mass the stretch of a bond to one of its atoms is too low, by up to about half where that atom is much the lighter.", "search": "The learned potential PET-MAD relaxed 112 starts, which were made by docking it at random sites. It then tried 96 changes to the lowest. Another learned potential relaxed 144 more starts. DFT relaxed 3 of the proposed structures.", "known_errors": ["Against 9 binding energies of H, O and small molecules on Ru, Rh and Ir, derived from measurements, the mean absolute error was 0.33 eV (29% of the mean size) in rev-vdW-DF2, 0.49 (43%) in r²SCAN+rVV10, 0.33 (29%) in optB88-vdW and 0.29 (25%) in RPBE. In rev-vdW-DF2, all of them were too strong. RPBE's error is mostly that of NH₃ and two alkanes, which it binds too weakly or not at all. In rev-vdW-DF2, 7 differences between them of over 0.2 eV (0.61 on average) were 25% off, and 100% had the right sign. So rev-vdW-DF2 missed our pass mark (0.2 eV and 25%, with differences under 50% off and 85% right in sign). Trends between faces are barely tested. No measured case had a halogen, a precursor or a large ligand, or was on Mo or a compound.", "In all 26 whole reactions that were checked against tabulated enthalpies (of metal halides, carbonyls and RuO₄), all four methods put the way from the gaseous precursor to the film too far uphill, by a mean 1.6 to 1.9 eV a molecule (47% to 57% of the mean size). Their spread doesn't show this error, and how it's shared among the steps is unknown.", "A random 75 early fragments were searched again, about three times as hard and from another seed. In rev-vdW-DF2 that found a state over 0.1 eV lower (3% of a mean formation energy) in 6 of them, by at most 0.8 eV. The larger ones among them had had about 50 to 65 starts on PET-MAD, where later ones have 112."], "first_starts_that_became_something_else_on_PET-MAD": {"Al(N(CH3)2)* + Br*": 3}, "formation_energy_eV": {"reaction": "Al(solid) + HBr(g) + 2 CH4(g) + NH3(g) → Al(N(CH3)2)Br* + 3 H2(g)", "rev-vdW-DF2": -1.42, "r²SCAN+rVV10": -1.33, "optB88-vdW": -1.63, "RPBE": -0.07, "range": "1.56 eV, 140% of their mean size (0.30 eV without RPBE)", "signs": "agree"}, "in_rev-vdW-DF2": {"bonded": "Al to 4 Al and 1 Ti; N to 1 Al", "bonds_to_the_slab_Å": {"Al1–Ti(s)": [2.62], "Al1–Al(s)": [2.77, 2.84, 2.96, 3.02], "N7–Al(s)": [2.04]}, "own_bonds_Å": {"Al1–Br2": 2.34, "Al1–N7": 1.96, "C3–N7": 1.48, "N7–C8": 1.48}, "bader_charge_e": -0.65, "bader_charges_e": {"Al1": 1.03, "Br2": -0.78, "C3": 0.28, "N7": -1.51, "C8": 0.29}, "work_function_eV": {"clean": 4.3, "with_it": 4.19}, "d_band_centre_of_the_bonded_atoms_when_clean_eV": 1.23, "largest_move_of_a_slab_atom_Å": 0.2, "poses_and_their_eV_above_it_on_the_structures_mesh": [["Al to 4 Al and 1 Ti; N to 1 Al", 0.0], ["Al to 5 Al and 1 Ti; N to 1 Al", 0.61]], "structure_Å": "Al1 0.00 0.00 1.33; Br2 -1.10 0.99 3.15; C3 2.40 -0.85 2.74; H4 2.13 -0.38 3.70; H5 2.89 -0.10 2.10; H6 3.12 -1.66 2.94; N7 1.19 -1.38 2.07; C8 0.54 -2.37 2.96; H9 1.22 -3.22 3.15; H10 -0.38 -2.76 2.50; H11 0.27 -1.90 3.92; Ti(s) -0.03 0.13 -1.29; Al(s) -1.41 -2.03 -0.08; Al(s) 1.36 2.27 -0.01; Al(s) 1.44 -2.07 0.17; Al(s) -1.41 2.30 -0.02"}, "run_times": ["a search for a fragment's poses with the learned potential PET-MAD (95 atoms): 605 s on 16 vCPUs (AMD EPYC).", "relaxations with a learned potential, and not DFT (95 atoms): 25 s on one shared H100.", "rev-vdW-DF2 relaxation of a slab, 4 runs (84 to 95 atoms): 22 to 122 s each on 16 vCPUs (AMD EPYC, Intel Xeon).", "rev-vdW-DF2 single point on a slab, with a search for lower electronic states, 3 runs (84 to 95 atoms): 16 to 273 s each on 16 vCPUs (AMD EPYC, Intel Xeon).", "r²SCAN+rVV10 single point on a slab, with a search for lower electronic states, 2 runs (84 to 95 atoms): 87 to 123 s each on 16 vCPUs (AMD EPYC).", "optB88-vdW single point on a slab, with a search for lower electronic states, 2 runs (84 to 95 atoms): 23 to 59 s each on 16 vCPUs (AMD EPYC, Intel Xeon).", "RPBE single point on a slab, with a search for lower electronic states, 2 runs (84 to 95 atoms): 21 to 51 s each on 16 vCPUs (AMD EPYC, Intel Xeon).", "rev-vdW-DF2 force constants of an adsorbate by finite differences in the DFT code, 2 runs (95 atoms): 425 to 470 s each on 16 vCPUs (AMD EPYC)."]}